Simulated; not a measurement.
{"material": "amorphous Si₉₀N₁₀ at 2.528 g/cm³", "nominal_atomic_percent": {"N": 10.0, "Si": 90.0}, "how_its_cells_were_made": "Learned potentials (NEPs) cooled 6 melts of about 100 atoms (starting temperature 2600 to 2900 K) at 4.8 to 72 K/ps, at the stated density. Of several coolings of each, the amorphous one of lowest energy was annealed by the learned potential PET-MAD. The amorphous ones were 4 from NEP89 and 2 from the NEP fitted to PBEsol. VASP, in r²SCAN+rVV10 without spin, then relaxed each glass's atoms at 0 K. Springs hindered gas molecules from forming while it was hot, and where there is Si they also hinder any O from bonding to C or H. The density is an input. So fast a quench leaves far more dangling bonds than a real film has, and the composition may really crystallise or unmix.", "cells": 6, "density": {"method": "It's an input.", "g_per_cm3": 2.53}, "pressure": {"method": "The static pressure at that density, in r²SCAN+rVV10 by our DFT code.", "known_error": "It was within 1.5 GPa of VASP's in 19 films. It depends on the quench, and isn't a prediction of a deposited film's stress.", "gpa": 3.5}, "thermal_conductivity": {"method": "Calculated by the harmonic theory of Allen and Feldman, in r²SCAN+rVV10 without spin, by our plane-wave PAW DFT code. That relaxed each cell's atoms again at its volume, to 0.003 eV/Å, and found its force constants by perturbation theory, at 500 eV and the k-point (¼, ¼, ¼). They were interpolated to 4×4×4 wavevectors. The long-ranged forces of the Born charges are left out in every cell, where the filled and empty levels at that k-point, which may be a defect's, lie within 0.5 eV, and the levels there are smeared by 0.05 eV. A mode's diffusivity sums its couplings to the others by the heat flux, and we gave that sum's delta function a Gaussian's standard deviation of 1.2 meV, which is four spacings of the lower half of the modes. The modes have Bose–Einstein statistics, and the structure is frozen at every temperature. Anharmonicity, the long free paths of sound waves, any electrons' heat and a film's interfaces are left out.", "known_error": "It failed its check, and can read far too low. For 17 films of silicon nitride, silicon and carbon at room temperature, it gave a median 0.7 of the measured value, and 0.4 to 1.0 for eight in ten. It told them apart no better than one constant does. Hydrogenated silicon came out at a third of the measured value, and a bulk diamond-like carbon at under a tenth. Three carbon films read 0.8 to 1.5 at room temperature, and 0.4 to 0.9 at 100 K.", "numerical_tests": "In tests on ten networks' cells, more k-points moved the value at 300 K by 1% or less, and the Born charges' forces by up to 3%. Twice the atoms raised silicon's by 11%. VASP's force constants, with our own sum, agreed within about 1% in one cell.", "cautions": ["Some of these results are doubtful; see the notes after them."], "at_300_k_w_per_m_k": 0.759, "its_standard_error_over_the_cells": 0.01, "by_cell_at_300_k_w_per_m_k": {"1": 0.766, "2": 0.775, "3": 0.72, "4": 0.74, "5": 0.806, "6": 0.748}, "thermal_diffusivity_at_300_k_mm2_per_s": 0.419, "by_temperature_w_per_m_k": {"100 K": 0.436, "150 K": 0.585, "200 K": 0.673, "250 K": 0.726, "300 K": 0.759, "400 K": 0.797, "500 K": 0.815, "600 K": 0.826}, "notes_on_the_results": {"cautions": ["In cells 1, 2, 4, 5 and 6, halving or doubling the Gaussian changes the value at 100 K by 11 to 15%."]}}, "minimum_thermal_conductivity": {"method": "Cahill and Pohl's formula, for comparison, with the speeds of sound from Voigt's averages of VASP's r²SCAN+rVV10 elastic constants. For those a learned potential proposed how the ions follow a strain.", "known_error": "For 17 films, the value at 300 K was a median 0.75 of the measured one, and 0.55 to 1.5 for eight in ten. It told them apart no better than one constant does.", "longitudinal_and_transverse_speeds_km_per_s": [7.97, 4.43], "at_300_k_w_per_m_k": 1.1, "at_high_temperature_w_per_m_k": 1.4}, "thermodynamics": {"method": "Our harmonic sums over the same r²SCAN+rVV10 modes of our DFT code, at constant volume.", "known_error": "They weren't checked against measurements. They leave out anharmonicity, expansion, the glass transition and the configurational entropy.", "heat_capacity_j_per_g_k": {"100 K": 0.281, "150 K": 0.442, "200 K": 0.566, "250 K": 0.654, "300 K": 0.717, "400 K": 0.796, "500 K": 0.84, "600 K": 0.866}, "vibrational_entropy_at_300_k_j_per_k_and_mole_of_atoms": 19.1, "zero_point_energy_mev_per_atom": 67.0}, "vibrations": {"method": "Our sums over the same harmonic r²SCAN+rVV10 modes and Allen–Feldman diffusivities of our DFT code, with the cells pooled. A participation ratio is 1 where all atoms share a mode's energy equally.", "known_error": "They weren't checked against measurements. In four cells of various glasses, VASP's wavenumbers agreed within about 5 cm⁻¹ (root mean square). So small a cell describes the lowest band poorly, and overstates a localised mode's participation ratio.", "columns": ["per cent of the modes", "their mean diffusivity in mm²/s", "per cent of the conductivity at 300 K", "their mean participation ratio at Γ"], "by_wavenumber_per_cm": {"0 to 100": [4.6, 1.207, 17.2, 0.4], "100 to 200": [24.3, 0.546, 39.7, 0.53], "200 to 300": [12.1, 0.606, 20.2, 0.49], "300 to 400": [16.3, 0.346, 14.0, 0.46], "400 to 500": [22.5, 0.155, 7.5, 0.37], "500 to 600": [12.5, 0.054, 1.3, 0.18], "600 to 700": [1.0, 0.009, 0.0, 0.07], "700 to 800": [1.6, 0.006, 0.0, 0.03], "800 to 900": [2.8, 0.012, 0.0, 0.04], "900 to 1000": [2.2, 0.006, 0.0, 0.04], "1000 to 1100": [0.1, 0.0, 0.0, 0.02], "1100 to 1200": [0.1, 0.0, 0.0, 0.02]}}, "run_times": ["r²SCAN+rVV10 relaxation, perturbation theory and Allen–Feldman sums in our DFT code, 6 runs (100 atoms): 605 to 761 s each on 16 vCPUs (AMD EPYC)."]}